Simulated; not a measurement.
{"formula": "CaYCuSi3", "space_group": "Fmmm", "property": "optical response and colour of a metal", "method": {"name": "r²SCAN", "program": "dft", "known_error": "In our tests on 21 metals, its reflectance near 633 nm missed the measured one by 4 percentage points in the median, but by 19 to 28 in copper, TiN and AuAl₂, and in an earlier test by 38 in VN."}, "notes": ["The spectrum is that of independent particles, without local fields or spin–orbit coupling. The free electrons' damping isn't calculated, but taken as 0.1 eV. The transitions between bands are smeared by 0.1 eV, and their lifetimes, which would smooth peaks and dips, are left out.", "A reflectance is a flat surface's at normal incidence, and the colour is that of its mirror reflection in daylight. They and ε are means over polarisations. The film is free-standing and has that mean ε, and the sunlight is AM1.5G. The sphere is far smaller than the wavelength, and a value for a range is a mean over photon energy. The dip is the lowest clear local minimum from 390 to 750 nm, and its place is only rough.", "The lowest plasmon is taken as the first energy at which ε₁ rises through zero with an ε₂ under 2, or under 5 if that zero is sharp. The strongest peak of energy loss can lie far higher. Over 8 eV ε₁ often grazes zero, so the plasmon can be many eV wide, and another zero could have counted. Its energy hasn't been tested against measurement."], "values": {"unscreened_plasma_energy_of_free_electrons_eV": 3.48, "least_unscreened_plasma_energy_over_polarisations_eV": 2.61, "polarisation_of_plasmon_and_onset": "along a", "lowest_plasmon_eV": 14.94, "interband_onset_eV": null, "reflectance_percent": {"450 nm": 41, "550 nm": 46, "633 nm": 47, "650 nm": 48}, "permittivity_at_633_nm": {"ε1": 6.8, "ε2": 18}, "dip_in_reflectance": {"wavelength_nm": 440, "reflectance_percent": 40}, "interband_ε2": {"0.5 eV": 12, "0.75 eV": 12, "1 eV": 18, "1.25 eV": 12, "1.5 eV": 15, "2 eV": 17, "3 eV": 12, "5 eV": 8.4}, "colour_CIELAB": {"L*": 73, "a*": -2, "b*": 5, "C*": 5}, "sunlight_absorbed_by_an_opaque_piece_percent": 53, "daylight_through_a_10_nm_film_percent": 27, "width_of_hyperbolic_range_eV": 0.0, "absorption_of_a_small_sphere_in_water_um2_per_um3": {"400 to 700 nm": 14, "700 to 1350 nm": 5.8}, "mean_interband_ε2_from_800_to_2500_nm": 14}, "structure": {"cell": {"a": 7.98, "b": 8.337, "c": 13.916}, "sites": [["Ca", "8f", 0.25, 0.25, 0.25], ["Y", "8h", 0, 0.2429, 0], ["Cu", "8i", 0, 0, 0.3331], ["Si", "8i", 0, 0, 0.1673], ["Si", "16n", 0.2438, 0, 0.4164]], "relaxed_in": "r²SCAN", "starting_structure": "a calculated one from the Open Quantum Materials Database"}, "ground_state": {"method": "r²SCAN", "program": "dft", "energy_above_hull_meV_per_atom": 18, "magnetic_order": "none"}, "notes_on_the_results": {"notes": ["The free electrons' plasma energy is 3.48 eV (3.9 along a, 2.6 along b and 3.8 along c). The plasmon is given for light polarised along a, where the crystal conducts best. That polarisation's ε₁ first rises through zero at 0.83 eV, but with an ε₂ of 16 that is too damped to count as a plasmon. The lowest zero that is sharp, or has little loss, is the plasmon at 14.94 eV.", "Up to 8 eV, the mean ε₂ of the transitions between bands has local peaks of 18 at 1.0 eV, 18 at 1.9 eV and 15 at 3.6 eV. For light polarised along a, the ε₂ of the transitions between bands is already over 1 at 0.3 eV, the lowest energy that is looked at, so no onset is given. A clear window, in which it stays under 1 just above the plasmon, is looked for only where the plasmon lies under 5 eV.", "At 633 nm, depending on the polarisation, it reflects 49% along a, 44% along b and 49% along c, a contrast of 6 points by the unrounded values.", "The absorption of a small sphere of it in water has no strong, clear peak between 0.5 and 5 eV, but rises to 58 μm² per μm³ by 5 eV. The sphere's plasmon needs ε₁ near −3.5 and a small ε₂.", "From 3.69 eV to 5.23 eV, ε₁ is negative for one polarisation and positive for another, and that is the widest of several such stretches. But to count as hyperbolic it has to be larger in size than ε₂ in both, and no such range is 0.05 eV wide. Within that stretch it comes nearest at 4.36 eV, where ε is −4.5 + 12i along a, 2.1 + 8.2i along b and −4.2 + 11i along c."]}, "run_times": {"this_property": ["r²SCAN single point with independent-particle optics (12 atoms, 256 k-points, 140 bands, k·p interpolation between the k-points): 1.7 min on 4 vCPUs (AMD EPYC)."]}}